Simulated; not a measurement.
{"formula": "Sr2Pt3Ge5", "space_group": "Ibam", "property": "plasma frequency and Fermi velocity", "method": {"name": "r²SCAN", "program": "The DFT code and BoltzTraP2 26.3.1", "known_error": "In our tests on 28 metals, its plasma frequencies missed the measured ones by 13% in the median and were mostly too high, most of all in the magnets Fe and FeSn, at 1.7 and 2.6 times the measured."}, "notes": ["BoltzTraP2 interpolated the bands from 1718 irreducible k-points. The sums over the Fermi surface are at 300 K, without spin–orbit coupling. The plasma frequency is Drude's, unscreened. All electrons are taken to have one mean free path λ, which isn't calculated. Correlations that make electrons heavier are left out."], "values": {"plasma_frequency_eV": 3.32, "rms_fermi_velocity_1e5_m_per_s": 4.94, "resistivity_times_mean_free_path_1e-16_ohm_m2": 23.6, "lowest_plasma_frequency_eV": 3.12, "highest_plasma_frequency_eV": 3.67, "resistivity_times_mean_free_path_along_best_axis_1e-16_ohm_m2": 20.3, "resistivity_times_mean_free_path_along_worst_axis_1e-16_ohm_m2": 26.1}, "structure": {"cell": {"a": 10.369, "b": 12.212, "c": 6.258}, "sites": [["Sr", "8j", 0.2353, 0.3695, 0], ["Pt", "4a", 0, 0, 0.25], ["Pt", "8j", 0.1116, 0.635, 0], ["Ge", "4b", 0.5, 0, 0.25], ["Ge", "8g", 0, 0.2331, 0.25], ["Ge", "8j", 0.1498, 0.1069, 0]], "relaxed_in": "r²SCAN", "starting_structure": "a calculated one from the Alexandria database"}, "ground_state": {"method": "r²SCAN", "program": "dft", "energy_above_hull_meV_per_atom": 2, "magnetic_order": "none"}, "notes_on_the_results": {"notes": ["The plasma frequency is 3.67 eV along c, 3.13 along a and 3.12 along b, with a root mean square of 3.32. On their own k-mesh, these sums have 0.34 states per eV and atom at the Fermi level.", "The resistivity times λ is 20.3 × 10⁻¹⁶ Ω m² along c, 25.5 along b and 26.1 along a, with a harmonic mean of 23.6."]}, "run_times": {"this_property": ["r²SCAN single point with band energies, 10 runs (20 atoms, 144 k-points): from 13 s (bands at 51 k-points) to 2.0 min (bands at 859 k-points) on 16 vCPUs (AMD EPYC), summing to 11 min.", "BoltzTraP2, band interpolation and Boltzmann transport, 5 runs (20 atoms, 6 bands): from 2 s (51 irreducible k-points) to 15 s (1,718 irreducible k-points) on 4 vCPUs (Intel Xeon), summing to 28 s.", "Together these used 2.9 vCPU-hours."]}}